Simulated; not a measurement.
{"formula": "VCr4Al", "space_group": "F-43m", "property": "plasma frequency and Fermi velocity", "method": {"name": "r²SCAN", "program": "The DFT code and BoltzTraP2 26.3.1", "known_error": "In our tests on 28 metals, its plasma frequencies missed the measured ones by 13% in the median and were mostly too high, most of all in the magnets Fe and FeSn, at 1.7 and 2.6 times the measured."}, "notes": ["BoltzTraP2 interpolated the bands from 104 irreducible k-points. The sums over the Fermi surface are at 300 K, without spin–orbit coupling. The plasma frequency is Drude's, unscreened. All electrons are taken to have one mean free path λ, which isn't calculated. Correlations that make electrons heavier are left out.", "The remaining notes are on the crystal's structure and ground state.", "r²SCAN puts the magnetic metals Cr, Fe and Co too low in energy beside many of their compounds, so one that has been made can seem unstable, most of all where that element is among its competing phases."], "values": {"plasma_frequency_eV": 4.05, "rms_fermi_velocity_1e5_m_per_s": 4.24, "resistivity_times_mean_free_path_1e-16_ohm_m2": 14.1}, "structure": {"cell": {"a": 6.675}, "sites": [["V", "4a", 0, 0, 0], ["Cr", "16e", 0.6243, 0.6243, 0.6243], ["Al", "4c", 0.25, 0.25, 0.25]], "relaxed_in": "r²SCAN", "starting_structure": "a calculated one from the Alexandria database"}, "ground_state": {"method": "r²SCAN", "program": "dft", "energy_above_hull_meV_per_atom": 262, "magnetic_order": "none"}, "notes_on_the_results": {"notes": ["On their own k-mesh, these sums have 0.43 states per eV and atom at the Fermi level."]}, "run_times": {"this_property": ["r²SCAN single point with band energies, 3 runs (6 atoms, 9×9×9 k-mesh): from 11 s (bands at 45 k-points) to 26 s (bands at 320 k-points) on 4 vCPUs (Intel Xeon), summing to 52 s.", "BoltzTraP2, band interpolation and Boltzmann transport, 2 runs (6 atoms): 8 s (9 bands, 45 irreducible k-points) and 11 s (8 bands, 104 irreducible k-points) on 4 vCPUs (Intel Xeon).", "Together these used 4.7 vCPU-minutes."]}}